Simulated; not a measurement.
{"formula": "CuAu6Ga2", "space_group": "C2/m", "property": "relaxed structure and formation energy", "method": {"name": "r²SCAN", "program": "dft", "known_error": "On alloys and other crystals with few anions or none in our tests, it missed measured formation enthalpies by 0.05 eV per atom and volumes by 1.5% on average. Its competing phases and elements may have used any of our builds. Put on one zero, their energies agreed within 0.13 meV per atom in nine of ten, but about one magnetic run in fifty ended in another state."}, "notes": ["A learned potential took the relaxation's first steps, and DFT finished it. No distortion of lower symmetry was looked for, except any that an order of spins or orbitals brings, so the crystal may be unstable against one.", "The values with spin–orbit coupling rest on a further run, with no atom moved. All the others leave it out.", "The hull is built from a list of measured and predicted phases of these elements, in the same method. Most of those were relaxed by a learned potential and then loosely by DFT, which in a few left the potential's cell as it was.", "In our tests the cohesive energies of 22 transition metals missed by 0.4 eV per atom on average, and a compound carries its elements' errors in proportion.", "The states at the Fermi level are averaged over about 0.1 eV.", "A label such as Au1 counts that element's sites, in the structure's order.", "The formation energy is relative to fcc Cu, fcc Au and α-Ga.", "Our list of phases has no other structure of this formula, so none was compared."], "structure": {"cell": {"a": 11.749, "b": 3.928, "c": 8.443, "beta": 129.64}, "sites": [["Cu", "2a", 0, 0, 0], ["Au", "4i", 0.0138, 0, 0.6786], ["Au", "4i", 0.3061, 0, 0.3496], ["Au", "4i", 0.3354, 0, 0.9903], ["Ga", "4i", 0.3697, 0, 0.7065]], "relaxed_in": "r²SCAN", "before_relaxation": {"source": "a calculated one from the Alexandria database", "space_group": "C2/m", "cell": {"a": 12.224, "b": 3.959, "c": 8.568, "beta": 131.37}, "sites": [["Cu", "2a", 0, 0, 0], ["Au", "4i", 0.0111, 0, 0.6762], ["Au", "4i", 0.3062, 0, 0.3465], ["Au", "4i", 0.3348, 0, 0.9919], ["Ga", "4i", 0.367, 0, 0.7053]]}}, "values": {"formation_energy_eV_per_atom": -0.079, "energy_above_hull_meV_per_atom": 40, "cohesive_energy_eV_per_atom": 3.42, "band_gap_eV": 0.0, "states_at_fermi_level_per_eV_per_atom": 0.29, "unenhanced_sommerfeld_coefficient_mJ_per_K2_per_mol_of_atoms": 0.68, "density_g_per_cm3": 15.33, "volume_Å3_per_atom": 16.67, "magnetic_order": "none", "formation_energy_with_spin_orbit_eV_per_atom": -0.083, "band_gap_with_spin_orbit_eV": 0.0, "states_at_fermi_level_with_spin_orbit_per_eV_per_atom": 0.29, "dimensions_of_bonding": 3, "is_polar": false, "nearest_neighbours_Å": {"Au–Ga": 2.6, "Cu–Au": 2.72}, "neighbours": {"Cu": "8 Au (4 at 2.72, 2 at 2.82 and 2 at 2.85 Å) and 4 Ga at 2.74 Å [cuboctahedron]", "Au1": "2 Ga at 2.70 Å, 1 Cu at 2.82 Å and 8 Au at 2.82 to 3.01 Å", "Au2": "3 Ga (1 at 2.60 and 2 at 2.66 Å), 1 Cu at 2.85 Å and 7 Au at 2.96 to 3.26 Å", "Au3": "2 Ga at 2.67 and 2.69 Å, 2 Cu at 2.72 Å and 8 Au at 2.89 to 3.26 Å [cuboctahedron]", "Ga": "7 Au at 2.60 to 2.70 Å and 2 Cu at 2.74 Å"}, "shortest_distances_of_other_pairs_Å": {"Ga–Ga": 3.38, "Cu–Cu": 3.93}, "lowest_mixture_of_other_formulas": [{"formula": "Au3Ga2", "space_group": "Pnma", "share_of_atoms": 0.556, "formation_energy_eV_per_atom": -0.187, "structure_is_from": "Alexandria"}, {"formula": "CuAu2", "space_group": "I4/mmm", "share_of_atoms": 0.333, "formation_energy_eV_per_atom": -0.046, "structure_is_from": "Alexandria"}, {"formula": "Au", "share_of_atoms": 0.111}], "energy_above_that_mixture_meV_per_atom": 40}, "notes_on_the_results": {"notes": ["No lower state came from starting with parallel spins."]}, "run_times": {"relaxation_and_ground_state": ["The learned potential PET-MAD, first guess at the structure, which DFT may not use (9 atoms): 11 s on 4 vCPUs (Intel Xeon).", "r²SCAN single point, 2 runs (9 atoms): 12 s (72 k-points, spin-polarised) and 12 s (225 k-points, light settings) on 4 vCPUs (AMD EPYC).", "r²SCAN single point, 3 runs (9 atoms): from 8 s (225 k-points, spin-polarised, light settings) to 13 s (648 k-points) on 16 vCPUs (AMD EPYC), summing to 30 s.", "r²SCAN relaxation (9 atoms, 288 k-points, 7 steps): 17 s on 16 vCPUs (AMD EPYC).", "r²SCAN single point with band energies (9 atoms, 300 k-points, bands at 404 k-points): 16 s on 16 vCPUs (AMD EPYC).", "r²SCAN single point with density of states (9 atoms, 144 k-points, 1,152-point k-mesh for the density of states): 16 s on 16 vCPUs (AMD EPYC).", "r²SCAN+SOC single point with density of states (9 atoms, 144 k-points, 1,152-point k-mesh for the density of states): 47 s on 16 vCPUs (AMD EPYC).", "Together these used 36 vCPU-minutes."]}}